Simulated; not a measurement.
{"formula": "Cs2PuI4Cl2", "space_group": "C2/m", "property": "effective masses", "method": {"name": "r²SCAN+rVV10 without spin–orbit coupling or phonons, as the bare bands' conductivity masses, averaged over each edge's carriers at 300 K", "program": "The DFT code and BoltzTraP2 26.3.1", "known_error": "We have no test on magnets or on bands as narrow as its electrons', whose masses depend strongly on the functional, and whose real carriers often hop as small polarons."}, "notes": ["A carrier's mass is the harmonic mean over directions.", "The distance to the next band is the least at one k-point, among the states within 0.1 eV of the edge.", "The masses are averaged over magnetic domains.", "The moments are held in their order, which a real crystal may have lost at 300 K. Another order, even of nearly the same energy, can halve or double a heavy mass.", "Values are capped at 50 mₑ. A heavier mass is only rough, and the interpolation's noise can make it far too light.", "In reality an actinide's 5f bands are much changed by spin–orbit coupling and by correlation, which are left out, so the figures for any edge that is made of them are only a rough guide.", "The remaining notes are on the crystal's structure and ground state.", "A partly filled 5f shell has several states in r²SCAN, and a calculation can end in one that is up to 0.1 eV per atom above the lowest, with another gap and another ranking of the magnetic orders.", "r²SCAN puts the filled 5f levels of plutonium too high and the empty ones too low, so the real gap may be much wider than r²SCAN's, as it was by 1.5 to 2 eV in our tests of three dioxides.", "r²SCAN+rVV10 can choose the wrong magnetic order, or give one to a crystal that really has none."], "caution": "Some of these results are doubtful; see the notes after them.", "values": {"electron_mass_mₑ": "over 50", "electron_masses_by_direction_mₑ": {"along c": "over 50", "normal to the bc plane": "over 50", "along b": "over 50"}, "electron_density_of_states_mass_mₑ": 20, "effective_density_of_conduction_states_at_300_K_per_cm3": 2.2e+21, "distance_to_the_next_conduction_band_of_its_spin_eV": 0.21, "hole_mass_mₑ": 1.8, "hole_masses_by_direction_mₑ": {"along b": 0.68, "along a": 7.7, "normal to the ab plane": 16}, "hole_density_of_states_mass_mₑ": 5.1, "effective_density_of_valence_states_at_300_K_per_cm3": 2.9e+20, "distance_to_the_next_valence_band_of_its_spin_eV": 0.01}, "structure": {"cell": {"a": 13.412, "b": 8.186, "c": 6.768, "beta": 98.62}, "sites": [["Cs", "4i", 0.3415, 0, 0.7033], ["Pu", "2a", 0, 0, 0], ["I", "8j", 0.1028, 0.2555, 0.785], ["Cl", "4i", 0.1482, 0, 0.29]], "relaxed_in": "r²SCAN+rVV10", "starting_structure": "a calculated one from the Alexandria database"}, "ground_state": {"method": "r²SCAN+rVV10", "program": "dft", "energy_above_hull_meV_per_atom": 20, "magnetic_order": "antiferromagnetic", "kind_of_order_is_decided_in_this_method": false}, "notes_on_the_results": {"notes": ["Electrons: 320 mₑ along c, 1000 normal to the bc plane and 1400 along b, with a harmonic mean of 620. Their density-of-states mass, with all bands and valleys, is 19.8 mₑ. At the edge's own wavevector, the next band of its spin lies 0.21 eV higher. Among the states within 0.1 eV of the edge, that vertical distance is no smaller.", "HSE06 puts a band edge in another valley, so the masses may differ from these.", "The gap of these bands, 0.77 eV, is well under HSE06's, 1.55, so their edges may be other states than the real ones, or have other shapes.", "The magnetic cell is twice as large as the crystal's primitive cell. That folds the bands, so the next band can be the same one, brought from another wavevector.", "The remaining notes are on the crystal's structure and ground state.", "The ground state's moments on plutonium are the spins alone, without the orbital moments that spin–orbit coupling brings. The real moments on plutonium, and their order, may be quite different, or they may vanish.", "The magnetic order is undecided, since the orders that were compared may have ended in different structures or states.", "Against the structure on which the magnetic orders were first compared, the lowest one's relaxation strains the crystal by up to 2.7% and shifts atoms by up to 0.04 Å."]}, "run_times": {"this_property": ["r²SCAN+rVV10 single point with band energies, 6 runs (18 atoms, 72 k-points, spin-polarised): from 13 min (bands at 46 k-points) to 28 min (bands at 320 k-points) on 16 vCPUs (Intel Xeon), summing to 2.1 h.", "BoltzTraP2, band interpolation and Boltzmann transport (18 atoms, 20 bands, 562 irreducible k-points): 13 s on 4 vCPUs (AMD EPYC).", "Together these used 34 vCPU-hours."]}}